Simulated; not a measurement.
{"film": "amorphous In–Ga–Zn oxide (In:Ga:Zn = 5:1:6)", "defect": "an oxygen vacancy", "method": "Plane-wave PAW DFT in VASP 6.6.1, with the potentials In_d, Ga_d_GW, Zn, O and H, at 450 eV, in a periodic amorphous cell of about 72 metal atoms, made self-consistent at the one k-point (¼, ¼, ¼). Each run begins with a rough one in PBEsol, which in a charged cell gives a BRMIX warning, as it starts from neutral atoms. Every run is a single point at a structure that r²SCAN relaxed in our DFT code, in a cell that a learned potential had quenched. A defect's structure is a minimum from a search about one site. It needn't be the lowest there, nor its charge the stable one. The cell has one defect for about 100 O, and a uniform background cancels any charge. Its O are matched to the perfect film's by the least movement, which also names any vacant site, and a distance from the defect is from the nearest of that site and its H. r²SCAN and LAK are meta-GGAs, and HSE06 is a screened hybrid. A hyperfine coupling, as ESR or ENDOR sees it, is between the cell's one unpaired electron and a nucleus, with the atoms at rest, scalar relativity and no spin–orbit coupling. It has an isotropic (Fermi contact) part and a dipolar one, and its principal values include both. The core's polarisation is included for O, and left out for the metals. The nuclear g-factors are 5.586 for ¹H, −0.758 for ¹⁷O, 1.231 for ¹¹⁵In, 1.344 for ⁶⁹Ga and 0.350 for ⁶⁷Zn, from PySCF's table. An atom's spin is that within its own sphere, so the atoms' spins add up to less than one, and H's small sphere holds only about 37% of a neutral H atom's. The spread is the share of the atoms over which the spin lies, by the participation ratio of their spins' sizes. The pattern's standard deviation is that in field of all the ESR lines together, resolved splittings included, from the couplings of all the cell's In, Ga and H, taken as those isotopes, over all directions, at a g of 2 and in a much greater field. It isn't one line's width, and where one nucleus gives most of it, ESR may see separate lines. In, Ga and Zn count as bonded to O within 2.65, 2.35 and 2.5 Å, and to H within 2.45, 2.2 and 2.25, and H to O within 1.3.", "film's_making": "The film is modelled by 7 cubic, periodic and stoichiometric cells of 162 atoms, with no surface and no hydrogen of their own. A learned potential cooled each from a melt, at 10 K/ps from 1,900 to 700 K, at no pressure. 1 more of this film's cells was dropped for beginning to crystallise. r²SCAN relaxed the cells to zero pressure, though a cube keeps a shear stress of about 1 GPa, and aged them: it put a vacancy (neutral, and +2) or a proton at each O, or a hydride beside each metal atom, relaxed, undid that and relaxed again, and kept any form that was over 0.04 eV lower with no O–O or metal–metal bond. A wider search can still find lower ones. A sputtered or ALD film isn't made so, and its structure may differ.", "known_errors": "Such a form is almost never the stable one, and many sites have none. Of about 2,100, 99% lay over the mean of the two neighbouring charges in HSE06, and a neutral H atom by 1.7 to 3.2 eV. In eight small radicals in r²SCAN, each element's largest principal values were on average within 3% of those of PySCF with all electrons. In another, whose spin lies in a p orbital of O, r²SCAN's isotropic part there was 50% too large, and HSE06's 4%. At a Zn with spin in its d shell, the core's term that is left out can exceed the isotropic coupling. In six defects' cells in r²SCAN, four k-points moved the largest isotropic coupling by at most 3%, though in three the gap closed, so a larger cell, which wasn't tried, might not hold the electron so. LAK's and HSE06's values are at r²SCAN's structure, and would differ at their own. No second code has repeated a film.", "lab_check": "Against the largest principal values at ten nuclei, of interstitial Zn in ZnSe, H in CaF₂, muonium in MgO and the radicals ZnH, GaO and InO, HSE06's median miss was 5%, with eight within 30%, which passes our bars of 15% and three quarters. r²SCAN's was 5%, and LAK's 6%. But the only Ga and In among them, in GaO and InO, were 46 and 68% too small in HSE06, 30 and 44% in r²SCAN, and 10 and 12% in LAK. We found no measured coupling of a vacancy, or in a film.", "series": "Hyperfine couplings: oxygen vacancies in amorphous In–Ga–Zn oxide (In:Ga:Zn = 5:1:6)", "cell": {"name": "cell 6, site 82", "atoms_with_no_defect": "In30 Ga6 Zn36 O90", "side_Å": 12.75, "film's_density_g/cm³": 6.14}, "charge": "+1", "metals_about_the_vacant_site_in_the_perfect_film": "InZn3", "atoms_within_4_Å_of_the_defect_or_described_below,_by_their_numbers_in_this_cell,_xyz_in_Å": "the vacant site: 0.00 0.00 0.00; In 26: -1.61 0.97 -0.80; Zn 40: 2.23 0.25 -0.83; Zn 54: -0.23 0.30 2.45; Zn 44: -0.06 -2.60 0.70; O 98: -0.60 -1.53 2.22; O 155: 1.34 1.34 2.52; O 130: -3.14 -0.49 -0.13; O 80: 2.00 -0.37 -2.59; O 74: -1.97 0.21 -2.71; O 156: 2.58 2.07 -0.52; O 133: 3.40 -0.62 0.31; O 83: -0.01 2.18 -2.79; O 138: -1.74 -3.14 0.12; O 145: 1.65 -3.16 0.62; Zn 64: 2.65 2.22 1.34; In 29: 0.12 0.26 -3.75; In 11: -2.83 -1.97 1.50; O 123: -2.78 2.63 -0.51; Zn 67: 1.49 3.05 -1.88; Ga 30: 3.07 -2.19 1.12; O 153: -1.48 1.33 3.41; In 21: -4.78 2.77 -1.20; In 27: -2.89 1.70 -4.03", "electrons": "one more than O²⁻, OH⁻, H⁻ and H₂ need", "spin's_spread": {"r²SCAN": 0.033, "LAK": 0.032, "HSE06": 0.026}, "atom_with_the_most_spin_in_its_sphere": {"r²SCAN": "In 26", "LAK": "In 26", "HSE06": "In 26"}, "nuclei,_which_are_any_H_and_the_atoms_with_the_most_spin_or_contact_density": [{"nucleus": "¹¹⁵In of atom 26", "neighbours": "O at 2.05, 2.09 and 2.22 Å; nearest metal Zn at 3.09 Å", "from_the_defect_Å": 2.04, "in_the_perfect_film": "O at 2.03, 2.08, 2.09, 2.30 and 2.50 Å; nearest metal Zn at 3.14 Å", "moved_from_there_Å": 0.18, "spin_in_s,_p_and_d": {"r²SCAN": "0.148 0.110 -0.005", "LAK": "0.157 0.114 -0.009", "HSE06": "0.170 0.108 -0.001"}, "isotropic_coupling_MHz": {"r²SCAN": 4551, "LAK": 4748, "HSE06": 4762}, "principal_values_MHz": {"r²SCAN": [4442, 4446, 4763], "LAK": [4636, 4640, 4968], "HSE06": [4649, 4651, 4987]}}, {"nucleus": "¹⁷O of atom 130", "neighbours_(and_how_many_O_each_metal_has)": "Zn at 1.99 Å (4 O), In at 2.22 Å (6 O), In at 2.22 Å (3 O), In at 2.27 Å (5 O)", "from_the_defect_Å": 3.18, "in_the_perfect_film": "Zn at 1.98 Å (4 O), In at 2.23 Å (5 O), In at 2.25 Å (6 O), In at 2.30 Å (5 O)", "moved_from_there_Å": 0.07, "spin_in_s,_p_and_d": {"r²SCAN": "0.004 0.054 0.000", "LAK": "0.004 0.056 0.000", "HSE06": "0.005 0.052 0.000"}, "isotropic_coupling_MHz": {"r²SCAN": -36.1, "LAK": -39.0, "HSE06": -37.7}, "principal_values_MHz": {"r²SCAN": [-25.6, -25.8, -56.9], "LAK": [-28.9, -28.9, -59.2], "HSE06": [-27.2, -27.6, -58.3]}}, {"nucleus": "¹⁷O of atom 123", "neighbours_(and_how_many_O_each_metal_has)": "Zn at 1.94 Å (4 O), In at 2.05 Å (3 O), In at 2.11 Å (5 O)", "from_the_defect_Å": 3.86, "in_the_perfect_film": "Zn at 1.95 Å (4 O), In at 2.03 Å (5 O), In at 2.11 Å (5 O)", "moved_from_there_Å": 0.09, "spin_in_s,_p_and_d": {"r²SCAN": "0.003 0.047 0.000", "LAK": "0.003 0.049 0.000", "HSE06": "0.004 0.049 0.000"}, "isotropic_coupling_MHz": {"r²SCAN": -27.4, "LAK": -30.0, "HSE06": -30.0}, "principal_values_MHz": {"r²SCAN": [-17.6, -18.2, -46.3], "LAK": [-20.9, -21.2, -47.9], "HSE06": [-19.6, -20.2, -50.2]}}, {"nucleus": "⁶⁷Zn of atom 54", "neighbours": "O at 1.88, 1.89 and 1.89 Å; nearest metal In at 3.08 Å", "from_the_defect_Å": 2.48, "in_the_perfect_film": "O at 1.93, 1.95, 1.96 and 2.11 Å; nearest metal Zn at 2.91 Å", "moved_from_there_Å": 0.38, "spin_in_s,_p_and_d": {"r²SCAN": "-0.002 0.002 0.009", "LAK": "-0.003 0.002 0.010", "HSE06": "-0.001 0.003 0.006"}, "isotropic_coupling_MHz": {"r²SCAN": -10.0, "LAK": -13.9, "HSE06": -6.8}, "principal_values_MHz": {"r²SCAN": [-6.9, -10.6, -12.4], "LAK": [-10.4, -14.6, -16.6], "HSE06": [-3.9, -7.5, -8.9]}}, {"nucleus": "¹¹⁵In of atom 21", "neighbours": "O at 2.10, 2.11, 2.18, 2.19 and 2.26 Å; nearest metal Ga at 3.17 Å", "from_the_defect_Å": 5.65, "in_the_perfect_film": "O at 2.10, 2.11, 2.16, 2.21 and 2.29 Å; nearest metal Ga at 3.16 Å", "moved_from_there_Å": 0.06, "spin_in_s,_p_and_d": {"r²SCAN": "0.004 0.002 0.001", "LAK": "0.003 0.003 0.001", "HSE06": "0.004 0.002 0.001"}, "isotropic_coupling_MHz": {"r²SCAN": 104, "LAK": 93, "HSE06": 104}, "principal_values_MHz": {"r²SCAN": [101, 101, 110], "LAK": [89, 90, 99], "HSE06": [100, 101, 111]}}, {"nucleus": "¹¹⁵In of atom 27", "neighbours": "O at 2.09, 2.13, 2.19, 2.29, 2.45 and 2.54 Å; nearest metal Zn at 2.98 Å", "from_the_defect_Å": 5.24, "in_the_perfect_film": "O at 2.08, 2.11, 2.18, 2.24 and 2.38 Å; nearest metal Zn at 2.95 Å", "moved_from_there_Å": 0.19, "spin_in_s,_p_and_d": {"r²SCAN": "0.001 0.001 0.000", "LAK": "0.001 0.001 0.000", "HSE06": "0.001 0.001 0.000"}, "isotropic_coupling_MHz": {"r²SCAN": 40.9, "LAK": 35.3, "HSE06": 40.5}, "principal_values_MHz": {"r²SCAN": [39.1, 39.3, 44.3], "LAK": [33.5, 33.6, 38.9], "HSE06": [38.7, 38.9, 43.9]}}], "ESR_pattern's_standard_deviation_mT": {"whole": {"r²SCAN": 467.3, "LAK": 487.6, "HSE06": 489.1}, "without_the_nucleus_that_adds_most": {"r²SCAN": 12.0, "LAK": 10.6, "HSE06": 12.0}}, "run_times": ["r²SCAN single point with spin, and hyperfine couplings, in VASP (161 atoms): 2,636 s on 16 vCPUs (AMD EPYC).", "LAK single point with spin, and hyperfine couplings, in VASP (161 atoms): 2,385 s on 16 vCPUs (Intel Xeon).", "HSE06 single point with spin, and hyperfine couplings, in VASP (161 atoms): 2,483 s on 32 vCPUs (Intel Xeon)."]}